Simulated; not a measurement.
{"material": "amorphous C₅₆Si₄₄ at 2.352 g/cm³", "family": "covalent amorphous films", "design": {"base": "Si", "second": "C", "second_percent": 56, "third": null, "third_percent": 0, "fourth": null, "fourth_percent": 0, "packing": 89}, "nominal_atomic_percent": {"C": 56.0, "Si": 44.0}, "method": "One cell of this glass, which learned potentials quenched from the melt and DFT then relaxed. One cell's values scatter about the glass's. Springs hindered gas molecules from forming while it was hot, and where there is Si they also hinder any O from bonding to C or H. The density is an input. So fast a quench leaves far more dangling bonds than a real film has, and the composition may really crystallise or unmix. VASP then calculated the cells in r²SCAN+rVV10 at one k-point, without spin. A cell counts as relaxed if no force is over 0.15 eV/Å. A learned potential proposes how the ions follow a strain or a field, and directions in which it slides are pinned. That can leave one cell's modulus a fifth too high. The moduli are Voigt's averages, an upper bound. Neighbours are counted within 0.4 Å of the sum of their covalent radii but not across four-membered rings, and their means are over the atoms other than hydrogen. The mean bond length averages each kind of bond's median, and leaves out bonds to hydrogen. The formation energy is from the elements' crystals and molecules, whose runs had their own cutoff and k-meshes, with no correction. The electrons' responses are plain r²SCAN's. The spectrum is of independent electrons on a finer mesh, with the empty bands raised by HSE06's shift. The index is at 633 nm, from ε∞ in a finite field, with that spectrum's dispersion. A defect's absorption can pull a cell's index below √ε∞.", "check_against_measurements": {"summary": "Against measurements on deposited films, at their measured densities, this method's mean error, and its root-mean-square error in a change, were: Young's modulus 15% high and 31% (9 cases, and 4 with no value); index 31% high and 76% (10 cases, and 7 with no value); dielectric constant κ 4% low and 23% (13 cases, and 1 with no value). Over amorphous materials of all sorts, they were 1% high and 2% for 50 bond lengths, and 1% high and 13% for 53 coordination numbers. The index did no better than predicting no change. No formation energy or thermal conductivity was compared.", "properties": {"Young's modulus": {"bar": "missed, with an error in a change of 31%, against a bar of 22% and 143% for predicting no change", "least_change_taken_as_resolved": "37%"}, "dielectric constant κ": {"bar": "missed, with an error in a change of 23%, against a bar of 15% and 40% for predicting no change", "least_change_taken_as_resolved": "27%"}, "mean bond length": {"bar": "missed, with an error in a change of 2.7% among films, against a bar of 2% and 22% for predicting no change", "least_change_taken_as_resolved": "4%"}, "mean coordination number": {"bar": "missed, with an error in a change of 13% (15% among films), against a bar of 10% and 69% for predicting no change", "least_change_taken_as_resolved": "17%"}}, "failed": {"refractive index": "an error in a change of 76%, against a bar of 3.5% and 18% for predicting no change"}}, "atoms_in_the_cell": {"C": 56, "Si": 44}, "density_g_per_cm3": 2.352, "youngs_modulus_gpa": 190.662, "mean_coordination": 3.7, "mean_bond_length_angstrom": 1.87, "formation_energy_ev_per_atom": 0.393, "pressure_gpa": -7.38, "bulk_modulus_gpa": 102.427, "shear_modulus_gpa": 80.127, "failures": [], "structure_from_the_learned_potential": {"cubic_cell_side_angstrom": 11.045, "positions_angstrom": {"C": [[0.531, 6.468, 8.067], [4.463, 2.399, 1.48], [3.907, 8.919, 6.719], [2.571, 10.256, 1.74], [9.445, 8.773, 0.817], [0.444, 6.167, 6.679], [5.501, 7.937, 3.985], [0.799, 4.821, 6.084], [8.142, 9.309, 3.082], [0.128, 9.219, 3.538], [3.173, 3.663, 4.466], [6.097, 4.641, 3.993], [9.552, 0.374, 8.958], [7.592, 3.666, 1.541], [5.579, 9.561, 1.109], [8.228, 9.605, 0.251], [2.625, 4.438, 1.341], [2.946, 10.874, 8.81], [2.017, 2.054, 11.013], [10.698, 2.212, 4.638], [2.633, 7.98, 3.922], [6.043, 5.29, 10.331], [3.481, 9.873, 9.582], [7.763, 1.761, 3.912], [1.004, 2.189, 8.097], [10.503, 8.588, 7.75], [10.858, 7.579, 8.682], [8.801, 4.675, 4.88], [0.736, 5.185, 10.436], [3.848, 7.421, 0.917], [9.379, 3.213, 9.744], [9.095, 5.881, 0.103], [0.152, 7.232, 5.792], [8.868, 6.041, 4.308], [9.666, 6.5, 3.112], [9.229, 2.702, 6.952], [5.894, 5.331, 7.489], [10.605, 3.611, 1.575], [3.691, 6.053, 5.698], [3.819, 3.318, 9.182], [2.998, 4.283, 8.209], [9.44, 1.123, 0.842], [6.908, 6.778, 1.899], [7.915, 6.873, 5.001], [7.06, 1.118, 2.872], [1.923, 6.74, 3.413], [10.056, 0.694, 1.983], [1.742, 1.853, 2.871], [3.498, 6.752, 8.963], [8.446, 5.477, 8.225], [10.898, 8.448, 6.382], [5.926, 7.937, 9.437], [1.757, 10.718, 5.233], [2.58, 2.744, 5.463], [0.632, 6.323, 0.542], [9.594, 10.817, 5.968]], "Si": [[8.998, 0.013, 10.538], [3.56, 3.236, 0.077], [7.31, 5.381, 0.677], [8.149, 3.538, 8.345], [9.664, 10.253, 7.645], [9.844, 5.013, 9.669], [6.797, 6.249, 8.871], [1.906, 5.652, 9.033], [7.276, 8.674, 4.649], [1.843, 3.4, 7.031], [9.172, 2.929, 0.556], [2.863, 10.333, 6.797], [4.07, 5.657, 7.475], [5.325, 7.912, 2.061], [5.757, 3.911, 8.948], [6.591, 8.991, 10.739], [4.172, 8.457, 8.502], [11.016, 9.927, 5.284], [7.637, 3.669, 3.646], [2.316, 1.634, 9.218], [2.172, 5.351, 4.796], [1.109, 3.679, 0.49], [9.138, 1.426, 5.404], [2.36, 0.94, 1.434], [10.944, 2.202, 2.804], [1.993, 9.627, 3.421], [3.688, 9.434, 0.575], [4.688, 6.671, 10.4], [7.083, 10.389, 2.024], [10.26, 5.472, 1.575], [0.198, 7.374, 3.883], [6.204, 2.407, 1.806], [9.915, 9.87, 2.409], [3.979, 7.847, 5.172], [6.492, 6.375, 3.699], [7.649, 5.519, 6.436], [1.514, 1.485, 4.723], [8.506, 7.727, 2.145], [3.093, 3.167, 2.663], [4.627, 4.682, 4.899], [10.326, 7.446, 10.745], [10.265, 3.74, 5.643], [10.268, 2.035, 8.444], [2.319, 6.304, 1.536]]}}, "structure_relaxed_by_dft": {"cubic_cell_side_angstrom": 11.045, "positions_angstrom": {"C": [[0.564, 6.473, 8.048], [4.52, 2.47, 1.448], [3.931, 8.911, 6.724], [2.514, 10.234, 1.709], [9.451, 8.78, 0.847], [0.459, 6.175, 6.666], [5.467, 7.918, 3.97], [0.802, 4.817, 6.08], [8.13, 9.309, 3.117], [0.123, 9.223, 3.535], [3.188, 3.62, 4.445], [6.09, 4.639, 3.963], [9.513, 0.381, 8.956], [7.635, 3.684, 1.533], [5.557, 9.567, 1.108], [8.206, 9.616, 0.286], [2.619, 4.435, 1.331], [2.976, 10.896, 8.829], [1.981, 2.052, 11.001], [10.697, 2.232, 4.647], [2.618, 7.984, 3.958], [6.029, 5.27, 10.337], [3.5, 9.874, 9.6], [7.751, 1.757, 3.944], [1.01, 2.144, 8.066], [10.52, 8.596, 7.742], [10.882, 7.588, 8.668], [8.809, 4.68, 4.892], [0.711, 5.202, 10.436], [3.846, 7.416, 0.903], [9.394, 3.217, 9.741], [9.091, 5.901, 0.094], [0.137, 7.228, 5.781], [8.882, 6.042, 4.311], [9.67, 6.503, 3.113], [9.205, 2.712, 6.959], [5.918, 5.298, 7.495], [10.612, 3.639, 1.587], [3.7, 6.035, 5.706], [3.824, 3.278, 9.18], [2.993, 4.269, 8.218], [9.448, 1.144, 0.843], [6.915, 6.786, 1.893], [7.894, 6.857, 4.979], [7.079, 1.149, 2.868], [1.95, 6.735, 3.414], [10.062, 0.721, 1.994], [1.719, 1.841, 2.856], [3.49, 6.753, 8.949], [8.453, 5.467, 8.243], [10.898, 8.447, 6.372], [5.937, 7.917, 9.436], [1.783, 10.699, 5.206], [2.564, 2.729, 5.45], [0.646, 6.347, 0.559], [9.62, 10.836, 5.969]], "Si": [[8.998, 0.013, 10.551], [3.558, 3.238, 0.08], [7.321, 5.393, 0.678], [8.126, 3.506, 8.37], [9.691, 10.271, 7.633], [9.832, 5.025, 9.666], [6.81, 6.236, 8.887], [1.909, 5.645, 9.04], [7.252, 8.693, 4.714], [1.832, 3.395, 7.029], [9.191, 2.957, 0.562], [2.891, 10.341, 6.785], [4.082, 5.643, 7.486], [5.327, 7.903, 2.058], [5.752, 3.894, 8.947], [6.591, 8.957, 10.76], [4.175, 8.456, 8.509], [11.026, 9.933, 5.271], [7.64, 3.682, 3.661], [2.342, 1.632, 9.209], [2.182, 5.337, 4.805], [1.101, 3.695, 0.491], [9.143, 1.437, 5.423], [2.164, 0.887, 1.393], [10.934, 2.238, 2.81], [1.969, 9.641, 3.429], [3.675, 9.424, 0.554], [4.688, 6.655, 10.392], [7.082, 10.368, 2.024], [10.268, 5.487, 1.577], [0.194, 7.375, 3.878], [6.231, 2.454, 1.793], [9.893, 9.891, 2.421], [3.997, 7.837, 5.188], [6.488, 6.395, 3.702], [7.653, 5.513, 6.431], [1.492, 1.463, 4.7], [8.506, 7.738, 2.178], [3.118, 3.124, 2.622], [4.62, 4.67, 4.862], [10.344, 7.455, 10.765], [10.265, 3.744, 5.666], [10.274, 2.038, 8.446], [2.328, 6.304, 1.524]]}}, "run_times": ["melt and quenches on learned NEPs in LAMMPS, and an anneal on PET-MAD-S 1.6, 6 runs (100 atoms): 4,918 to 5,260 s each on 4 vCPUs (AMD EPYC).", "r²SCAN+rVV10 relaxation in VASP, 6 runs (100 atoms): 427 to 551 s each on 16 vCPUs (AMD EPYC, Intel Xeon).", "r²SCAN response to a field in VASP (100 atoms): 1,356 s on 16 vCPUs (AMD EPYC).", "r²SCAN response to a field in VASP (again, by damped steps, as the Born charges had missed their sum rule) (100 atoms): 6,770 s on 16 vCPUs (AMD EPYC).", "r²SCAN+rVV10 force constants in VASP (100 atoms): 863 s on 16 vCPUs (Intel Xeon).", "r²SCAN+rVV10 elastic constants in VASP, 6 runs (100 atoms): 741 to 1,163 s each on 16 vCPUs (AMD EPYC).", "HSE06 levels in VASP, 4 runs (100 atoms): 94 to 1,006 s each on 16 vCPUs (AMD EPYC, Intel Xeon).", "r²SCAN optical spectrum in VASP, 4 runs (100 atoms): 303 to 758 s each on 16 vCPUs (AMD EPYC, Intel Xeon).", "r²SCAN response to a field in VASP, with no result, 3 runs: 47 to 124 s each on 16 vCPUs (AMD EPYC, Intel Xeon)."]}